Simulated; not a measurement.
{"formula": "K2YAcSe4", "space_group": "P2/m", "property": "electric field gradients and quadrupole couplings", "method": {"name": "r²SCAN+rVV10", "program": "dft", "known_error": "In our tests on 74 crystals, 83 quadrupole couplings of various elements lay typically 10% from the measured ones, and within 25% four times in five, though small ones can be far off."}, "notes": ["The gradients are for atoms at rest. Vzz is the tensor's principal value of largest size. A coupling is the size of eQVzz/h, for the isotope's tabulated quadrupole moment Q (Stone, IAEA, INDC(NDS)-0833, 2021). A site's number counts its element's sites in the structure's order.", "We haven't compared a gradient at Ac with measurement, so the known error doesn't cover it.", "The values leave out spin–orbit coupling.", "The remaining notes are on the crystal's structure and ground state.", "The gap in r²SCAN+rVV10 is typically 20 to 30% too narrow, by our tests.", "With spin–orbit coupling a gap in r²SCAN+rVV10 is usually too narrow, so it needn't be nearer the real one than the gap without."], "structure": {"cell": {"a": 7.579, "b": 4.365, "c": 7.981, "beta": 108.37}, "sites": [["K", "1a", 0, 0, 0], ["K", "1e", 0.5, 0.5, 0], ["Y", "1f", 0, 0.5, 0.5], ["Ac", "1g", 0.5, 0, 0.5], ["Se", "2m", 0.2208, 0, 0.7104], ["Se", "2n", 0.2422, 0.5, 0.2816]], "relaxed_in": "r²SCAN+rVV10", "starting_structure": "a calculated one from the Alexandria database"}, "values": {"sites": {"K1": {"Vzz_1e21_V_per_m2": -1.23, "asymmetry": 0.37, "Vzz_axis": "at 43° to its shortest bond (to Se)", "isotope": "39K", "quadrupole_coupling_size_MHz": 1.8, "highest_NQR_line_MHz": 0.92}, "K2": {"Vzz_1e21_V_per_m2": -0.79, "asymmetry": 0.28, "Vzz_axis": "at 43° to its shortest bond (to Se)", "isotope": "39K", "quadrupole_coupling_size_MHz": 1.15, "highest_NQR_line_MHz": 0.583}, "Y": {"Vzz_1e21_V_per_m2": 1.94, "asymmetry": 0.22}, "Ac": {"Vzz_1e21_V_per_m2": 11.7, "asymmetry": 0.76}, "Se1": {"Vzz_1e21_V_per_m2": -5.21, "asymmetry": 0.52}, "Se2": {"Vzz_1e21_V_per_m2": 4.87, "asymmetry": 0.56}}}, "ground_state": {"method": "r²SCAN+rVV10", "program": "dft", "energy_above_hull_meV_per_atom": 23, "magnetic_order": "none"}, "run_times": {"this_property": ["r²SCAN+rVV10 single point with electric field gradients (8 atoms, 144 k-points): 36 s on 4 vCPUs (Intel Xeon)."]}}